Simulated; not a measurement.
{"formula": "V2Rh3Ir3", "space_group": "Amm2", "property": "surface energy and work function", "of": {"face": "(0 1 1)", "terminations": ["RhIr, with VIr at 0.78 Å beneath it as cut", "RhIr, with VRh at 0.78 Å beneath it as cut"]}, "method": {"name": "r²SCAN on a slab", "program": "dft", "known_error": "In our r²SCAN tests, work functions were 0.2 eV too low on average and up to 0.7 (37 faces of 16 crystals), and five elements' mean surface energies within 21% of measurement; compounds' are untested."}, "notes": ["The surface stress is rough: in our test on one face of a metal, it went from 0.8 to 1.9 N/m with the mesh and the thickness.", "The cut breaks 12.9 Ir–Ir (2.67 to 2.72 Å), 12.9 Rh–Rh (2.66 to 2.71 Å), 8.6 Rh–Ir (2.71 to 2.72 Å), 8.6 V–Ir (2.70 to 2.71 Å) and 8.6 V–Rh (2.69 to 2.70 Å) bonds per nm², for the two new faces together.", "The slab's two sides differ, so its energy and stress are their means, and any pair of numbers is in the order of the terminations.", "The slab is bare and stoichiometric. A learned potential (PET-OMat) chose its cut and starting positions, from which r²SCAN relaxed it, with its middle held. A reconstruction may have been missed, and no other thickness was tried.", "The values leave out spin–orbit coupling."], "values": {"mean_surface_energy_J_per_m2": 2.81, "work_function_eV": [5.06, 4.98], "mean_tensile_surface_stress_averaged_over_directions_N_per_m": 2.1, "outer_atoms_move_out_from_slab_middle_A": [{"Rh": -0.09, "Ir": -0.14}, {"Ir": -0.14, "Rh": -0.09}]}, "structure": {"cell": {"a": 4.304, "b": 5.401, "c": 9.356}, "sites": [["V", "2a", 0, 0, 0], ["V", "2b", 0.5, 0, 0.3335], ["Rh", "2a", 0, 0, 0.4997], ["Rh", "4e", 0.5, 0.2494, 0.0821], ["Ir", "2b", 0.5, 0, 0.8342], ["Ir", "4d", 0, 0.2483, 0.2497]], "relaxed_in": "r²SCAN", "starting_structure": "a calculated one from the Open Quantum Materials Database", "slab": {"atoms": 24, "thickness_A": 14.0, "surface_cell": {"a": 4.3, "b": 5.4, "gamma": 90.0}}}, "ground_state": {"method": "r²SCAN", "program": "dft", "energy_above_hull_meV_per_atom": 0, "magnetic_order": "none"}, "run_times": {"this_property": ["The learned potential PET-OMat, first guess at the structure, which DFT may not use (8 atoms): 5 s on 4 vCPUs (AMD EPYC).", "The learned potential PET-OMat, screening and relaxations of candidate slabs, 3 runs (at most 112 atoms): from 44 s (1 face) to 2.3 min (12 faces) on 16 vCPUs, summing to 4.0 min.", "r²SCAN relaxation in a fixed cell, 3 runs (24 atoms, cell with vacuum): from 28 s (63 k-points, 6 steps) to 41 s (63 k-points, 5 steps) on 16 vCPUs, summing to 1.7 min.", "r²SCAN single point, 6 runs: from 14 s (8 atoms, 1,600 k-points) to 61 s (24 atoms, 130 k-points, cell with vacuum) on 16 vCPUs, summing to 2.8 min.", "Together these used 2.3 vCPU-hours.", "These runs were for 3 cuts of its faces together."]}}